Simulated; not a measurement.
{"formula": "SrAuScS3", "space_group": "P2_1/m", "property": "phonon spectrum", "method": {"name": "harmonic phonons by finite displacements in r²SCAN", "program": "The DFT code for the forces and phonopy 4.13 for the interpolation, with our own scripts for the force constants and sums", "known_error": "In our tests on crystals that r²SCAN makes metals without moments, the entropy at 298 K was typically 2% from the measured one and at worst 13% too low (13 crystals), the highest optical frequency at Γ, without any longitudinal shift, typically 4% and at worst 14% (14), and the zone's boundary wasn't tested."}, "notes": ["The force constants are from frozen waves at 8 distinct wavevectors, on a superlattice that is at least 7 Å across. The softest waves were calculated again with more k-points.", "The electrons are smeared by 0.15 eV, which weakens any anomaly that comes from the Fermi surface.", "On a superlattice under 10 Å across the displacements may be off by 5% or more, since it has few of the long waves on which they rest.", "The sums over the modes are given whether or not the crystal survives to each temperature, and leave out anharmonicity, thermal expansion and the electrons' part.", "The k-points can move a metal's low modes far: in our tests a denser mesh raised one by half in one metal, and made a large imaginary one real in another.", "An instability that the Fermi surface causes between the calculated wavevectors could be missed, as could a weak one to a uniform strain.", "The Debye temperature is that of a Debye spectrum with the same mean frequency, and can lie far from the usual one, which rests on the sound waves.", "The dispersion's lines are in the reciprocal axes of the conventional cell, and run from Γ up to the wave that doubles the primitive cell. A point with * is interpolated, which is least sure for the lowest branches, and can make a real mode imaginary. On a superlattice under 10 Å across, a low mode with * can be off by half or more, as one was in our test of HfVGe.", "Wavevectors q are in the reciprocal axes of the conventional cell.", "The values leave out spin–orbit coupling.", "The remaining notes are on the crystal's structure and ground state.", "The ground state's two gaps alone don't show whether spin–orbit coupling has inverted the bands."], "caution": "Some of these results are doubtful; see the notes after them.", "structure": {"cell": {"a": 7.937, "b": 3.82, "c": 9.042, "beta": 106.28}, "sites": [["Sr", "2e", 0.2051, 0.25, 0.2212], ["Au", "2e", 0.1205, 0.25, 0.536], ["Sc", "2e", 0.6764, 0.25, 0.1602], ["S", "2e", 0.1056, 0.25, 0.8586], ["S", "2e", 0.5562, 0.25, 0.8631], ["S", "2e", 0.6839, 0.25, 0.4508]], "relaxed_in": "r²SCAN", "starting_structure": "a calculated one from the Open Quantum Materials Database"}, "values": {"has_imaginary_modes": false, "highest_frequency_cm-1": 350, "optical_frequencies_at_gamma_cm-1": [28, 42, 62, 77, 77, 79, 105, 117, 119, 123, 127, 138, 149, 157, 184, 188, 202, 209, 211, 211, 214, 234, 244, 244, 254, 263, 263, 269, 285, 297, 300, 304, 313], "frequencies_at_zone_boundary_cm-1": {"q = (1/2, 0, 1/2)": [21, 28, 46, 54, 79, 80, 81, 84, 94, 104, 108, 118, 119, 137, 143, 150, 157, 183, 185, 187, 206, 211, 214, 220, 226, 236, 246, 253, 260, 263, 273, 281, 304, 306, 315, 350], "q = (1/2, 0, 0)": [27, 31, 40, 42, 74, 79, 80, 82, 103, 104, 108, 120, 122, 129, 137, 142, 151, 179, 187, 192, 211, 214, 219, 224, 227, 241, 241, 257, 262, 269, 271, 281, 301, 307, 315, 347], "q = (0, 0, 1/2)": [28, 29, 29, 36, 52, 59, 74, 76, 76, 105, 118, 122, 123, 129, 138, 142, 176, 184, 188, 199, 206, 210, 211, 214, 236, 236, 240, 256, 260, 273, 277, 284, 297, 305, 310, 323], "q = (1/2, 1/2, 0)": [43, 43, 82, 82, 88, 88, 118, 118, 121, 121, 135, 135, 149, 149, 156, 156, 172, 172, 206, 206, 213, 213, 233, 233, 249, 249, 252, 252, 264, 264, 282, 282, 299, 299, 308, 308], "q = (0, 1/2, 0)": [44, 44, 81, 81, 85, 85, 120, 120, 121, 121, 135, 135, 139, 139, 156, 156, 171, 171, 208, 208, 218, 218, 236, 236, 240, 240, 248, 248, 263, 263, 286, 286, 303, 303, 309, 309], "q = (1/2, 1/2, 1/2)": [50, 50, 79, 79, 88, 88, 118, 118, 127, 127, 135, 135, 143, 143, 155, 155, 174, 174, 207, 207, 212, 212, 234, 234, 241, 241, 257, 257, 265, 265, 285, 285, 299, 299, 309, 309], "q = (0, 1/2, 1/2)": [51, 51, 78, 78, 85, 85, 118, 118, 130, 130, 133, 133, 135, 135, 154, 154, 172, 172, 204, 204, 218, 218, 236, 236, 243, 243, 246, 246, 264, 264, 290, 290, 301, 301, 311, 311]}, "dispersion_cm-1": {"(ζ, 0, 0)": {"ζ = 0": [0, 0, 0, 28, 42, 62, 77, 77, 79, 105, 117, 119, 123, 127, 138, 149, 157, 184, 188, 202, 209, 211, 211, 214, 234, 244, 244, 254, 263, 263, 269, 285, 297, 300, 304, 313], "ζ = 1/4*": [20, 26, 27, 47, 54, 67, 74, 81, 96, 106, 115, 115, 121, 125, 137, 144, 158, 181, 188, 197, 210, 214, 219, 219, 226, 242, 243, 255, 263, 267, 269, 283, 294, 299, 310, 336], "ζ = 1/2": [27, 31, 40, 42, 74, 79, 80, 82, 103, 104, 108, 120, 122, 129, 137, 142, 151, 179, 187, 192, 211, 214, 219, 224, 227, 241, 241, 257, 262, 269, 271, 281, 301, 307, 315, 347]}, "(0, ζ, 0)": {"ζ = 0": [0, 0, 0, 28, 42, 62, 77, 77, 79, 105, 117, 119, 123, 127, 138, 149, 157, 184, 188, 202, 209, 211, 211, 214, 234, 244, 244, 254, 263, 263, 269, 285, 297, 300, 304, 313], "ζ = 1/4*": [27, 57, 58, 66, 67, 85, 85, 109, 110, 118, 122, 125, 136, 137, 154, 168, 172, 182, 194, 194, 213, 215, 230, 231, 239, 248, 250, 260, 263, 269, 278, 281, 288, 290, 294, 299], "ζ = 1/2": [44, 44, 81, 81, 85, 85, 120, 120, 121, 121, 135, 135, 139, 139, 156, 156, 171, 171, 208, 208, 218, 218, 236, 236, 240, 240, 248, 248, 263, 263, 286, 286, 303, 303, 309, 309]}, "(0, 0, ζ)": {"ζ = 0": [0, 0, 0, 28, 42, 62, 77, 77, 79, 105, 117, 119, 123, 127, 138, 149, 157, 184, 188, 202, 209, 211, 211, 214, 234, 244, 244, 254, 263, 263, 269, 285, 297, 300, 304, 313], "ζ = 1/4*": [16, 18, 30, 36, 40, 62, 75, 77, 79, 106, 117, 120, 123, 128, 138, 145, 168, 183, 187, 200, 210, 211, 212, 214, 232, 242, 242, 255, 260, 264, 278, 284, 296, 301, 310, 317], "ζ = 1/2": [28, 29, 29, 36, 52, 59, 74, 76, 76, 105, 118, 122, 123, 129, 138, 142, 176, 184, 188, 199, 206, 210, 211, 214, 236, 236, 240, 256, 260, 273, 277, 284, 297, 305, 310, 323]}}, "density_of_states": {"bin_width_cm-1": 20, "percent_of_modes": [0, 3, 6, 6, 6, 8, 10, 5, 5, 5, 9, 7, 9, 7, 9, 5, 1, 0]}, "mean_frequency_cm-1": 181, "mean_frequency_by_element_cm-1": {"Sr": 108, "Au": 101, "Sc": 198, "S": 227}, "debye_temperature_of_the_mean_frequency_K": 348, "widest_gap_cm-1": 0, "zero_point_energy_meV_per_atom": 33.7, "vibrational_free_energy_meV_per_atom": {"50 K": 33, "100 K": 29, "200 K": 11, "298 K": -18, "600 K": -150, "1000 K": -383}, "vibrational_entropy_J_per_K_mol_atoms": {"50 K": 3.8, "100 K": 11.1, "200 K": 23.8, "298 K": 32.7, "600 K": 49.5, "1000 K": 62.1}, "isochoric_heat_capacity_J_per_K_mol_atoms": {"50 K": 6.7, "100 K": 14.7, "200 K": 21.3, "298 K": 23.2, "600 K": 24.5, "1000 K": 24.8}, "isochoric_specific_heat_at_298_K_J_per_g_K": 0.326, "mean_on_site_force_constant_N_per_m": {"Sr": 71, "Au": 160, "Sc": 117, "S": 105}, "rms_displacement_along_one_axis_at_298_K_Å": {"Sr": 0.119, "Au": 0.103, "Sc": 0.093, "S": 0.096}, "rms_displacement_along_one_axis_at_0_K_Å": {"Sr": 0.047, "Au": 0.035, "Sc": 0.048, "S": 0.052}, "rms_displacement_by_axis_at_298_K_Å": {"Sr": {"a": 0.105, "b": 0.089, "c": 0.139}, "Au": {"a": 0.107, "b": 0.088, "c": 0.117}, "Sc": {"a": 0.089, "b": 0.083, "c": 0.104}, "S": {"a": 0.094, "b": 0.084, "c": 0.108}}}, "ground_state": {"method": "r²SCAN", "program": "dft", "energy_above_hull_meV_per_atom": 95, "magnetic_order": "none"}, "notes_on_the_results": {"notes": ["The zone's boundary is listed only where a wave doubles the cell. The softest mode there has 76% of its kinetic energy on Au and 17% on S.", "The spectrum has no gap wider than 6 cm⁻¹.", "It's calculated as a metal, without LO–TO splitting, so if the real crystal has a gap, the top of each band of modes may be too low.", "The remaining notes are on the crystal's structure and ground state.", "The crystal's relaxation moved far from the starting structure.", "The ground state's bands, in r²SCAN, touch or overlap only slightly, and that functional can close a real gap."]}, "run_times": {"this_property": ["r²SCAN single point, 110 runs: from 18 s (12 atoms, 288 k-points) to 4.8 min (24 atoms, 288 k-points) on 16 vCPUs, summing to 2.6 h.", "phonopy, phonon spectrum and thermal properties from given force constants (12 atoms): 2 s on 4 vCPUs (AMD EPYC).", "phonopy, phonon density of states from given force constants (12 atoms): 1 s on 4 vCPUs (AMD EPYC).", "phonopy, phonon dispersion from given force constants (12 atoms): 2 s on 4 vCPUs (AMD EPYC).", "Together these used 41 vCPU-hours."]}}